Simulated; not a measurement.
{"formula": "NaSrI3", "space_group": "P-6", "property": "band gap", "method": {"name": "HSE06, without phonons or spin–orbit coupling, but for the values that name the coupling", "program": "dft"}, "notes": ["The change that spin–orbit coupling makes to the gap is from HSE06 made self-consistent with it."], "caution": "The crystal's structure or ground state is in some doubt; see the notes after the results.", "values": {"band_gap_eV": 4.51, "gap_type": "indirect", "valence_top_at": "A", "conduction_bottom_at": "Γ", "least_direct_gap_eV": 4.76, "least_direct_gap_at": "K", "band_gap_with_spin_orbit_eV": 4.15, "least_direct_gap_with_spin_orbit_eV": 4.43}, "structure": {"cell": {"a": 7.636, "c": 4.225}, "sites": [["Na", "1a", 0, 0, 0], ["Sr", "1c", "1/3", "2/3", 0], ["I", "3k", 0.0096, 0.3307, 0.5]], "relaxed_in": "r²SCAN+rVV10", "starting_structure": "a calculated one from the Alexandria database"}, "ground_state": {"method": "r²SCAN+rVV10", "program": "dft", "energy_above_hull_meV_per_atom": 104, "band_gap_eV": 3.99, "band_gap_with_spin_orbit_eV": 3.67, "magnetic_order": "none"}, "notes_on_the_results": {"notes": ["The remaining notes are on the crystal's structure and ground state.", "The crystal's relaxation moved far from the starting structure.", "Another structure of this formula, one built by analogy with a form of KSrI₃, in space group Cmcm, lies 63 meV per atom below the crystal."], "on_the_method": {"known_error": "In our tests on ten ionic halides to which it gave 4 to 6 eV, HSE06 was 1.1 to 2.6 eV narrower than the measured band gap."}}, "run_times": {"this_property": ["HSE06 single point with band energies (5 atoms, 45 k-points, bands at 4 k-points): 9 s on 16 vCPUs (AMD EPYC).", "HSE06 single point (5 atoms, 36 k-points): 8 s on 16 vCPUs (Intel Xeon).", "HSE06+SOC single point (5 atoms, 36 k-points): 46 s on 16 vCPUs (Intel Xeon).", "Together these used 17 vCPU-minutes."]}}